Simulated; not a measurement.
{"formula": "AlSb", "space_group": "F-43m", "property": "point defect", "of": {"defect": "interstitial Al"}, "method": {"name": "DD-RSH-CAM supercell at one k-point, with the atoms relaxed from where r²SCAN+rVV10 left them after a search in PBEsol, and corrected for its size, with r²SCAN+rVV10's changes of energy in a larger supercell of 128 atoms", "program": "VASP 6.6.1, with our DFT code for the band gap and the permittivities, and pydefect 0.10.1 for the correction", "known_error": "This sort of defect wasn't checked systematically, but donors' levels deeper than 0.1 eV were 0.4 eV from measured ones on average, and anion vacancies' 0.2 eV; those tests had no larger supercell and no relaxation in the hybrid."}, "notes": ["Charges from +3 to −1 were calculated, in a supercell of 54 atoms whose images lie 13.1 Å apart. There, at one mean-value k-point, away from Γ, VASP relaxed twelve defect structures with PBEsol, and then, with r²SCAN+rVV10, the best at each charge that the defect held. A relaxation stops, often at its first step in the second functional, once it is predicted to gain under 4 meV more in the first or 8 meV in the second, and that gain is counted. One that runs out of steps may have up to 50 meV left. The size correction (after Kumagai and Oba) uses a static permittivity of 11.4.", "Each charge's spin was chosen in PBEsol, at a k-point that splits degenerate levels, so a higher one may be the true one. Only the nearest neighbours are listed, so longer bonds may be left out.", "A shallow level's depth isn't the hybrid's own, since the model takes its mass and permittivity from the study in r²SCAN.", "The remaining notes are on the crystal's structure and ground state.", "The gap in r²SCAN+rVV10 is typically 20 to 30% too narrow, by our tests.", "With spin–orbit coupling a gap in r²SCAN+rVV10 is usually too narrow, so it needn't be nearer the real one than the gap without."], "caution": "Some of these results are doubtful; see the notes after them.", "structure": {"cell": {"a": 6.158}, "sites": [["Al", "4a", 0, 0, 0], ["Sb", "4c", 0.25, 0.25, 0.25]], "relaxed_in": "r²SCAN+rVV10", "starting_structure": "a measured one from the Crystallography Open Database"}, "values": {"host_band_gap_eV": 1.8, "stable_charges": [1, 0], "further_charges_may_be_stable": true, "transition_levels": [{"charges": "+1/0", "above_valence_band_eV": 1.77, "below_conduction_band_eV": 0.04, "kind": "shallow donor"}]}, "ground_state": {"method": "r²SCAN+rVV10", "program": "our DFT code", "energy_above_hull_meV_per_atom": 0, "magnetic_order": "none"}, "notes_on_the_results": {"notes": ["VASP then relaxed the perfect cell and five of the defect's structures in DD-RSH-CAM, on the same lattice but without dispersion forces. The perfect cell's atoms hardly moved. The valence-band top is the perfect cell's highest level, moved by r²SCAN's step from its k-point to the true top, and the gap of 1.8 eV is DD-RSH-CAM's by our DFT code. These values leave out spin–orbit coupling, which narrows the ground state's gap by 0.21 eV. DD-RSH-CAM's share of exact exchange falls from 100% at short range to 10% at long range, which is the inverse of the crystal's electronic permittivity, and is half way between at 0.4 Å.", "A charge of +2 isn't counted, since its last carriers may belong to the host, and stay near the defect only in so small a cell. But it may be a real state of the defect.", "With r²SCAN+rVV10, VASP also relaxed the states that are stable or nearly so in a larger supercell, of 128 atoms whose images lie 17.4 Å apart, and corrected them likewise. That changed their energies by −0.05 eV at +2, −0.01 eV at +1, +0.07 eV at 0 and +0.02 eV at −1. DD-RSH-CAM wasn't run in that cell, and its energies at those charges are given the same changes.", "As the Fermi level rises through the gap, the defect's charge seems to go from +2 to +1, then 0. (+2/+1) isn't settled, and came out 0.08 eV above the valence-band top and 1.72 eV below the conduction-band bottom. (+1/0) is shallow: no deeper state of its electron was found, and a hydrogen-like model with a calculated band mass of 0.33 free-electron masses binds it by roughly 0.035 eV. No negative state was found to be stable in the gap (though the crossing (+1/−1) lies only 0.21 eV inside the conduction band).", "Counting from the valence-band top, the study from r²SCAN+rVV10's energies, in HSE06's gap of 1.8 eV, has (+1/0) at 1.60 eV. That puts (+1/0) 0.17 eV below HSE06's conduction-band bottom.", "At a charge of +2, with one unpaired electron and 37% of the atoms' spin on one Al, it has 4 Al at 2.78 to 2.82 Å and 6 Sb at 3.00 to 3.16 Å. At a charge of +1, it has 4 Al at 2.78 Å and 6 Sb at 3.06 to 3.13 Å.", "The defect's own relaxation in DD-RSH-CAM gained 0.03 eV at +3, 0.02 eV at +2, 0.01 eV at +1, 0.01 eV at 0 and 0.01 eV at −1.", "That near the valence-band top, and at so high a charge, (+2/+1) may not lie in the gap at all, given the error of the correction for the cell's size."]}, "run_times": {"this_property": ["Our DFT code, r²SCAN DFPT permittivity and Born charges with their ground state (2 atoms, 6×6×6 k-mesh, 11×11×11 k-mesh for the density and further k-points of its own for the field's response): 15 s on 4 vCPUs (AMD EPYC).", "Our DFT code, RPA@r²SCAN dielectric matrix at one q-point with its ground state (2 atoms, 2×2×2 k-mesh, 524 empty bands, 150 eV screening cutoff): 3 s on 4 vCPUs (AMD EPYC).", "Our DFT code, DD-RSH-CAM single point (2 atoms, 6×6×6 k-mesh): 6 s on 16 vCPUs (AMD EPYC).", "Our DFT code, DD-RSH-CAM's screened stand-in single point with band energies (2 atoms, 6×6×6 k-mesh, bands at 3 k-points): 12 s on 16 vCPUs (AMD EPYC).", "Our DFT code, r²SCAN single point, 2 runs (2 atoms): 2 s (6×6×6 k-mesh) and 2 s (9×9×9 k-mesh) on 4 vCPUs (AMD EPYC).", "Our DFT code, r²SCAN single point with band energies, 3 runs (2 atoms): from 2 s (6×6×6 k-mesh, bands at 46 k-points) to 3 s (6×6×6 k-mesh, bands at 19 k-points) on 4 vCPUs (AMD EPYC), summing to 7 s.", "Our DFT code, HSE06 single point with band energies (2 atoms, 6×6×6 k-mesh, bands at 3 k-points): 6 s on 16 vCPUs (AMD EPYC).", "Our DFT code, r²SCAN DFPT Γ-point phonons, permittivity and Born charges with their ground state (2 atoms, 6×6×6 k-mesh, 11×11×11 k-mesh for the density and further k-points of its own for the field's response): 11 s on 4 vCPUs (AMD EPYC).", "pydefect, finite-size charge corrections, 22 runs: 2 to 4 s each on 4 vCPUs, summing to 54 s.", "Its runs, timed or not, include those on the perfect crystal, and the semilocal search for the defect's structures."]}}